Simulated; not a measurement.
{"formula": "ScRh2Si", "space_group": "Cmcm", "property": "optical response and colour of a metal", "method": {"name": "r²SCAN", "program": "dft", "known_error": "In our tests on 21 metals, its reflectance near 633 nm missed the measured one by 4 percentage points in the median, but by 19 to 28 in copper, TiN and AuAl₂, and in an earlier test by 38 in VN."}, "notes": ["The spectrum is that of independent particles, without local fields or spin–orbit coupling. The free electrons' damping isn't calculated, but taken as 0.1 eV. The transitions between bands are smeared by 0.1 eV, and their lifetimes, which would smooth peaks and dips, are left out.", "A reflectance is a flat surface's at normal incidence, and the colour is that of its mirror reflection in daylight. They and ε are means over polarisations. The film is free-standing and has that mean ε, and the sunlight is AM1.5G. The sphere is far smaller than the wavelength, and a value for a range is a mean over photon energy.", "The lowest plasmon is taken as the first energy at which ε₁ rises through zero with an ε₂ under 2, or under 5 if that zero is sharp. The strongest peak of energy loss can lie far higher. Over 8 eV ε₁ often grazes zero, so the plasmon can be many eV wide, and another zero could have counted. Its energy hasn't been tested against measurement."], "values": {"unscreened_plasma_energy_of_free_electrons_eV": 3.88, "least_unscreened_plasma_energy_over_polarisations_eV": 3.72, "polarisation_of_plasmon_and_onset": "none, as they are those of the mean ε", "lowest_plasmon_eV": 19.17, "interband_onset_eV": null, "reflectance_percent": {"450 nm": 41, "550 nm": 47, "633 nm": 50, "650 nm": 49}, "permittivity_at_633_nm": {"ε1": 8.0, "ε2": 21}, "interband_ε2": {"0.5 eV": 39, "0.75 eV": 33, "1 eV": 18, "1.25 eV": 15, "1.5 eV": 14, "2 eV": 21, "3 eV": 14, "5 eV": 12}, "colour_CIELAB": {"L*": 74, "a*": 0, "b*": 6, "C*": 6}, "sunlight_absorbed_by_an_opaque_piece_percent": 50, "daylight_through_a_10_nm_film_percent": 26, "width_of_hyperbolic_range_eV": 0.0, "absorption_of_a_small_sphere_in_water_um2_per_um3": {"400 to 700 nm": 14, "700 to 1350 nm": 6.9}, "mean_interband_ε2_from_800_to_2500_nm": 23}, "structure": {"cell": {"a": 3.082, "b": 10.729, "c": 7.208}, "sites": [["Sc", "4c", 0, 0.0294, 0.25], ["Rh", "8f", 0, 0.3628, 0.044], ["Si", "4c", 0, 0.7562, 0.25]], "relaxed_in": "r²SCAN", "starting_structure": "a calculated one from the Open Quantum Materials Database"}, "ground_state": {"method": "r²SCAN", "program": "dft", "energy_above_hull_meV_per_atom": 43, "magnetic_order": "none"}, "notes_on_the_results": {"notes": ["The free electrons' plasma energy is 3.88 eV (3.8 along a, 3.7 along b and 4.1 along c). The mean ε₁ first rises through zero at 1.17 eV, but with an ε₂ of 16 that is too damped to count as a plasmon. The lowest zero that is sharp, or has little loss, is the plasmon at 19.17 eV.", "Up to 8 eV, the mean ε₂ of the transitions between bands has local peaks of 21 at 2.0 eV and 16 at 4.0 eV. It is already over 1 at 0.3 eV, the lowest energy that is looked at, so no onset is given. A clear window, in which it stays under 1 just above the plasmon, is looked for only where the plasmon lies under 5 eV.", "At 633 nm, by axis, ε is 0.07 + 16i along a, 6.6 + 13i along b and 17 + 33i along c. Depending on the polarisation, it reflects 50% along a, 41% along b and 57% along c, a contrast of 16 points.", "The absorption of a small sphere of it in water has no strong, clear peak between 0.5 and 5 eV, but rises to 41 μm² per μm³ by 5 eV. The sphere's plasmon needs ε₁ near −3.5 and a small ε₂.", "From 4.18 eV to 5.06 eV, ε₁ is negative for one polarisation and positive for another, and that is the widest of several such stretches. But to count as hyperbolic it has to be larger in size than ε₂ in both, and no such range is 0.05 eV wide. Within that stretch it comes nearest at 4.57 eV, where ε is 1.1 + 11i along a, −1.8 + 11i along b and 2.5 + 15i along c."]}, "run_times": {"this_property": ["r²SCAN single point with independent-particle optics (8 atoms, 540 k-points, 270-point k-mesh for the optics, 117 bands, k·p interpolation between the k-points): 74 s on 4 vCPUs (AMD EPYC)."]}}